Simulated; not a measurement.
{"formula": "C18H15NO4", "space_group": "P-1", "property": "Bader charges", "method": {"name": "r²SCAN+rVV10, with Bader's analysis of the density", "program": "our DFT code", "known_error": "In our tests on over 100 crystals, our DFT code's and VASP's mean charges of an element differed by 0.01 e in the median, and by about 0.3 e at most, in perchlorates, where our DFT code's match a calculation with all the electrons."}, "notes": ["Sites are numbered by element in the order of the structure's list, and are given only where an element's atoms differ by 0.05 e or more.", "A Bader charge is not an oxidation state: in a salt it's usually smaller, and in an alloy it also counts how the atoms share the space.", "Our own script averages the atoms' charges, and gives any maximum of the density on a bond between two like atoms of a non-metal or metalloid to those atoms.", "The remaining notes are on the crystal's structure and ground state.", "In a crystal of molecules, the gap in r²SCAN+rVV10 was typically 35 to 45% narrower than by G₀W₀ in our tests."], "structure": {"cell": {"a": 5.643, "b": 7.952, "c": 15.499, "alpha": 101.34, "beta": 96.04, "gamma": 91.63}, "sites": [["C", "2i", -0.0022, 0.2397, 0.2006], ["C", "2i", 0.0173, 0.6868, 0.1313], ["C", "2i", 0.0317, 0.9142, 0.3683], ["C", "2i", 0.0447, 0.1891, 0.7122], ["C", "2i", 0.061, 0.6082, 0.6442], ["C", "2i", 0.0758, 0.3621, 0.2767], ["C", "2i", 0.091, 0.7992, 0.2163], ["C", "2i", 0.1246, 0.2114, 0.1272], ["C", "2i", 0.1761, 0.6938, 0.0651], ["C", "2i", 0.249, 0.0117, 0.3793], ["C", "2i", 0.2887, 0.4558, 0.2773], ["C", "2i", 0.3068, 0.8959, 0.2295], ["C", "2i", 0.3364, 0.3085, 0.1289], ["C", "2i", 0.381, 0.7928, 0.0836], ["C", "2i", 0.3893, 0.0026, 0.3105], ["C", "2i", 0.4182, 0.4302, 0.2052], ["C", "2i", 0.4393, 0.186, 0.979], ["C", "2i", 0.5044, 0.2315, 0.4725], ["H", "2i", 0.0076, 0.6932, 0.5987], ["H", "2i", 0.0313, 0.4761, 0.6069], ["H", "2i", 0.0724, 0.0765, 0.5762], ["H", "2i", 0.0576, 0.1159, 0.0697], ["H", "2i", 0.1278, 0.6163, -0.0004], ["H", "2i", 0.1669, 0.837, 0.8033], ["H", "2i", 0.2121, 0.2642, 0.7225], ["H", "2i", 0.2519, 0.6322, 0.6646], ["H", "2i", 0.3515, 0.5551, 0.3346], ["H", "2i", 0.3305, 0.8352, 0.5363], ["H", "2i", 0.3877, 0.6135, 0.9313], ["H", "2i", 0.4186, 0.4942, 0.7945], ["H", "2i", 0.4443, 0.9231, 0.6839], ["H", "2i", 0.4797, 0.3184, 0.4261], ["H", "2i", 0.4879, 0.6971, 0.4598], ["O", "2i", 0.1678, 0.4074, 0.8825], ["O", "2i", 0.2786, 0.0746, 0.9568], ["O", "2i", 0.3043, 0.1129, 0.4606], ["O", "2i", 0.45, 0.8915, 0.1641], ["N", "2i", 0.4738, 0.2976, 0.058]], "relaxed_in": "r²SCAN+rVV10", "starting_structure": "a measured one from the Crystallography Open Database"}, "values": {"mean_charges_e": {"C": 0.27, "H": 0.09, "O": -1.2, "N": -1.33}, "charges_of_unlike_sites_e": {"C1": -0.03, "C2": 1.0, "C3": -0.03, "C4": -0.01, "C5": -0.02, "C6": -0.01, "C7": 0.02, "C8": -0.01, "C9": 0.02, "C10": 0.52, "C11": -0.05, "C12": 0.5, "C13": 0.37, "C14": 0.48, "C15": 0.02, "C16": -0.05, "C17": 1.6, "C18": 0.46, "H1": 0.02, "H2": 0.01, "H3": 0.08, "H4": 0.14, "H5": 0.12, "H6": 0.07, "H7": 0.08, "H8": 0.02, "H9": 0.01, "H10": 0.05, "H11": 0.48, "H12": 0.09, "H13": 0.09, "H14": 0.05, "H15": 0.04, "O1": -1.23, "O2": -1.21, "O3": -1.17, "O4": -1.18}, "mean_basin_volumes_Å3": {"C": 9.4, "H": 6.1, "O": 14.6, "N": 13.4}}, "ground_state": {"method": "r²SCAN+rVV10", "program": "our DFT code", "energy_above_hull_meV_per_atom": 211, "magnetic_order": "none"}, "run_times": {"this_property": ["Our DFT code, r²SCAN+rVV10 single point with Bader charges (76 atoms, 60 k-points): 78 s on 16 vCPUs (Intel Xeon)."]}}